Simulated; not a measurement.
{"material": "amorphous Ti₃₉Hf₃₁Zr₁₉Nb₁₁ oxide", "nominal_atomic_percent": {"Hf": 10.15, "Nb": 3.6, "O": 67.27, "Ti": 12.77, "Zr": 6.22}, "how_its_cells_were_made": "The learned potential PET-MAD-S 1.6 cooled 6 melts of about 100 atoms (starting temperature 3500 to 4400 K) at 78 to 97 K/ps, with its pressure corrected to DFT's, to 45% of their starting temperature, and then to 300 K in a few ps. VASP, in r²SCAN+rVV10 without spin, then relaxed each glass's atoms and volume at 0 K. Springs kept the hot anions from pairing. So fast a quench leaves more disorder than a real glass has, and the composition may really crystallise or unmix.", "cell": "Number 6 of 6. One cell's values scatter about the glass's.", "atoms_in_the_cell": {"Hf": 10, "Nb": 4, "O": 68, "Ti": 13, "Zr": 6}, "structure": {"method": "A learned potential's quench, last relaxed in r²SCAN+rVV10 by our DFT code.", "cubic_cell_side_angstrom": 10.656, "positions_angstrom": {"Hf": [[5.56, 5.59, 4.72], [5.69, 3.12, 7.46], [2.45, 6.89, 4.12], [1.49, 9.48, 7.04], [1.17, 0.43, 10.14], [4.73, 5.16, 1.6], [1.47, 5.09, 1.37], [6.74, 6.91, 9.15], [6.83, 7.8, 1.82], [9.52, 5.47, 3.38]], "Nb": [[6.82, 0.87, 5.52], [9.25, 1.45, 8.46], [4.17, 9.19, 8.9], [3.58, 5.14, 8.75]], "O": [[10.46, 4.11, 2.15], [9.49, 8.75, 9.99], [8.79, 6.81, 1.93], [5.24, 1.61, 6.21], [8.09, 5.52, 9.53], [10.01, 5.13, 7.51], [4.17, 4.42, 6.77], [4.14, 7.17, 5.27], [9.46, 6.73, 5.15], [1.55, 8.43, 5.24], [4.63, 9.79, 4.67], [1.24, 9.49, 0.81], [2.64, 8.6, 2.9], [8.64, 1.65, 2.2], [4.77, 1.5, 1.86], [8.99, 3.12, 9.47], [3.27, 6.84, 8.42], [7.1, 2.65, 4.36], [0.96, 1.69, 1.2], [0.1, 0.9, 3.51], [0.45, 4.44, 10.37], [6.83, 8.54, 10.4], [6.12, 6.23, 0.52], [3.84, 8.36, 10.59], [6.58, 0.5, 3.51], [3.55, 9.27, 6.98], [5.6, 5.14, 8.84], [8.32, 9.5, 1.48], [1.05, 6.99, 0.59], [5.5, 8.15, 7.97], [9.47, 9.18, 6.24], [3.45, 5.04, 4.35], [10.64, 10.58, 8.23], [1.45, 5.87, 5.76], [5.52, 4.06, 3.08], [6.5, 7.21, 5.65], [7.81, 8.67, 3.77], [0.76, 6.21, 3.12], [0.55, 2.14, 9.27], [2.32, 9.91, 8.92], [5.37, 9.2, 2.0], [3.07, 1.23, 0.0], [8.15, 7.6, 7.77], [1.26, 0.31, 5.74], [9.5, 0.75, 10.43], [10.4, 9.13, 2.98], [7.63, 2.23, 6.86], [0.37, 7.89, 7.79], [6.62, 2.55, 9.17], [3.09, 6.38, 2.06], [1.86, 2.9, 5.17], [9.77, 3.82, 4.75], [6.75, 0.93, 0.42], [6.6, 4.58, 6.32], [1.92, 4.33, 7.92], [7.65, 5.14, 4.13], [2.84, 3.67, 1.99], [5.52, 3.49, 0.54], [3.24, 5.08, 10.59], [5.64, 6.61, 2.96], [7.94, 3.76, 1.14], [8.78, 0.8, 5.12], [5.05, 0.09, 9.23], [10.19, 2.43, 7.12], [8.08, 10.53, 8.51], [4.18, 2.81, 8.89], [6.8, 9.72, 6.07], [2.88, 0.55, 3.08]], "Ti": [[7.76, 10.25, 10.48], [7.18, 4.11, 10.14], [0.27, 3.92, 8.65], [2.77, 1.87, 1.75], [9.31, 8.94, 8.11], [2.58, 4.36, 5.84], [2.51, 8.08, 1.11], [8.0, 3.77, 5.39], [5.08, 8.57, 5.99], [10.59, 6.51, 6.6], [8.1, 8.17, 5.47], [4.8, 10.49, 3.01], [4.97, 1.81, 10.2]], "Zr": [[9.79, 2.7, 0.8], [8.89, 10.59, 3.23], [1.41, 10.0, 3.86], [6.62, 2.46, 2.26], [10.11, 8.22, 1.14], [0.1, 1.99, 5.2]]}}, "density": {"method": "The volume that VASP's r²SCAN+rVV10 gave after the learned potential's quench.", "known_error": "It was 4% from the measured density (root mean square) in 45 oxide glasses and dense films.", "g_per_cm3": 6.06}, "thermal_conductivity": {"method": "Calculated by the harmonic theory of Allen and Feldman, in r²SCAN+rVV10 without spin, by our plane-wave PAW DFT code. That relaxed the cell's atoms again at its volume, to 0.003 eV/Å, and found its force constants by perturbation theory, at 500 eV and Γ. They were interpolated to 4×4×4 wavevectors, with the long-ranged forces of the Born charges. A mode's diffusivity sums its couplings to the others by the heat flux, and we gave that sum's delta function a Gaussian's standard deviation of 1.2 meV, which is four spacings of the lower half of the modes. The modes have Bose–Einstein statistics, and the structure is frozen at every temperature. Anharmonicity, the long free paths of sound waves, any electrons' heat and a film's interfaces are left out.", "known_error": "It usually reads low, and it failed its check on films. For about 55 bulk oxide glasses at room temperature, it gave a median 0.8 of the measured value, and 0.65 to 1.1 for eight in ten. About a quarter of those were measured as diffusivities, which we multiplied by our own heat capacities. For 19 oxide and nitride films the median was 0.8 too, but that range was 0.5 to 1.6, and it predicted the changes between one laboratory's films no better than assuming none. In–Zn and In–Ga–Zn oxides read 0.45 to 0.75, and no oxide of Hf or Zr could be checked. Other temperatures are nearly unchecked, and the cold values can be much lower still, as Si₃N₄'s was at 100 K.", "at_300_k_w_per_m_k": 0.907, "along_x_y_and_z_at_300_k_w_per_m_k": [0.88, 0.909, 0.932], "by_temperature_w_per_m_k": {"100 K": 0.406, "150 K": 0.589, "200 K": 0.729, "250 K": 0.832, "300 K": 0.907, "400 K": 1.0, "500 K": 1.06, "600 K": 1.09}}, "dielectric_response": {"method": "Perturbation theory in r²SCAN+rVV10 by our DFT code, on a shifted 2×2×2 mesh, with the ions' part from the harmonic modes at Γ. One soft mode can dominate that part in a cell.", "known_error": "These weren't themselves checked against measurements. In 356 oxide cells both constants were a median 2% above those of a method in VASP, whose static constant erred by about 25% against measured oxides. That one was 1.6 to 1.8 times too high for five of nine films with much La or Zr, and only 0.4 to 0.6 of the four highest measured constants, those of Nb₂O₅, SrTa₂O₆, LaLuO₃ and a bismuth borate.", "electronic_dielectric_constant": 4.91, "static_dielectric_constant": 24.0, "mean_born_charges_e": {"Hf": 5.37, "Nb": 5.74, "O": -2.54, "Ti": 4.95, "Zr": 5.33}}, "run_times": ["r²SCAN+rVV10 relaxation, perturbation theory with a field and Allen–Feldman sums in our DFT code (101 atoms): 627 s on 16 vCPUs (AMD EPYC)."]}